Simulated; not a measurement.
{"formula": "Cs2GeOS2", "space_group": "C2/m", "property": "spin–orbit splittings at the band edges", "method": {"name": "r²SCAN with spin–orbit coupling", "program": "dft", "known_error": "In our tests on 11 semiconductors with no atom heavier than tellurium, r²SCAN's split-off energies were typically 5% under the measured ones (in Carrier and Wei, arXiv:cond-mat/0403409), while its gaps are usually too narrow, and its spin splittings have had only one test against measurement (Sakano et al., arXiv:1205.3005)."}, "notes": ["The bands, and so the gap, were made self-consistent with spin–orbit coupling, with no atom moved.", "The crystal has an inversion, which with time reversal keeps every level twofold, so no band's spins are split.", "The remaining notes are on the crystal's structure and ground state.", "The gap in r²SCAN+rVV10 is typically 20 to 30% too narrow, by our tests."], "structure": {"cell": {"a": 14.008, "b": 6.959, "c": 9.837, "beta": 130.29}, "sites": [["Cs", "4i", 0.0636, 0, 0.31], ["Cs", "4i", 0.2911, 0, 0.1883], ["Ge", "4i", 0.3934, 0, 0.832], ["O", "4g", 0, 0.3162, 0], ["S", "4i", 0.2141, 0, 0.7675], ["S", "4i", 0.3936, 0, 0.6135]], "relaxed_in": "r²SCAN+rVV10", "starting_structure": "a calculated one, made by putting other elements into a structure from the Materials Project or the Crystallography Open Database and relaxing it with the learned potential PET-OMat"}, "values": {"r²SCAN_gap_without_the_coupling_eV": 3.44, "r²SCAN_gap_with_the_coupling_eV": 3.44, "valence_top_at": "Γ", "conduction_bottom_at": "Γ", "valence_spin_splitting_meV": 0, "valence_spin_splitting_coefficient_α_eV_Å": 0, "conduction_spin_splitting_meV": 0, "conduction_spin_splitting_coefficient_α_eV_Å": 0}, "ground_state": {"method": "r²SCAN+rVV10", "program": "dft", "energy_above_hull_meV_per_atom": 2, "magnetic_order": "none"}, "notes_on_the_results": {"notes": ["Without the coupling, neither edge is a threefold level that lies clear of the other bands, so no split-off energy is given."]}, "run_times": {"this_property": ["r²SCAN single point, 2 runs (12 atoms): 10 s (36 k-points) and 35 s (108 k-points) on 4 vCPUs (Intel Xeon).", "r²SCAN single point with band energies (12 atoms, 36 k-points, bands at 61 k-points): 11 s on 16 vCPUs (Intel Xeon).", "r²SCAN single point with band energies (12 atoms, 36 k-points, bands at 5 k-points): 18 s on 4 vCPUs (Intel Xeon).", "r²SCAN+SOC single point with band energies (12 atoms, 36 k-points, with a search for the band edges over many further k-points): 12 s on 16 vCPUs (Intel Xeon).", "Together these used 10 vCPU-minutes."]}}